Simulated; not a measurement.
{"formula": "Mg2AgAu2", "space_group": "P4/mbm", "property": "Mössbauer parameters", "of": {"nucleus": "197Au"}, "method": {"name": "r²SCAN", "program": "dft", "known_error": "Those of linear gold(I) were 11 to 38% too small, and those of square-planar gold(III) up to 1.9 mm/s off, most of all where the measured one is near zero."}, "notes": ["Spin–orbit coupling is left out, which can move the gradients at and beside Au. In our tests it moved some heavy elements' by next to nothing, and Bi's in Bi₂Se₃ by over half.", "Where the asymmetry is near 1, the signs and Vzz's axis say little.", "The line was fitted to shifts from −1.47 to +2.45 mm/s, so one outside that range may be further off."], "values": {"sites": {"Au": {"isomer_shift_mm_per_s": null, "quadrupole_splitting_mm_per_s": 1.26, "Vzz_1e21_V_per_m2": 10.7, "asymmetry": 0.84, "Vzz_axis": "along c"}}}, "structure": {"cell": {"a": 7.499, "c": 3.276}, "sites": [["Mg", "4g", 0.1621, 0.6621, 0], ["Ag", "2b", 0, 0, 0.5], ["Au", "4h", 0.3633, 0.8633, 0.5]], "relaxed_in": "r²SCAN", "starting_structure": "a calculated one from the Alexandria database"}, "ground_state": {"method": "r²SCAN", "program": "dft", "energy_above_hull_meV_per_atom": 67, "magnetic_order": "none"}, "notes_on_the_results": {"notes": ["The parameters are for atoms at rest. Velocities are for the γ ray of 77.3 keV. The splitting has the sign of eQVzz, for the ground level's tabulated quadrupole moment Q of +547 mb (Stone, IAEA, INDC(NDS)-0833, 2021).", "At Au the isomer shift comes out as +4.81 mm/s.", "By Löwdin's projections in the DFT code, Au's d orbitals hold 9.84 electrons, and dxy + dx²−y² − (dxz + dyz)/2 − dz² is −0.01, with z along the axis of Vzz. These counts move charge from anions to cations, so they compare only between sites with like neighbours, and to about 0.03 electron. A positive imbalance makes Vzz more positive, but uneven p orbitals, which aren't counted, often outweigh it.", "The isomer shift is against a source in Pt, from the density at the nucleus by a straight line that is fitted to the measured shifts of 12 sites. It misses those by nearly a fifth of their range, so the shift isn't given as a value."]}, "run_times": {"this_property": ["r²SCAN single point with electric field gradients (10 atoms, 2,160 k-points): 2.1 min on 4 vCPUs (Intel Xeon).", "r²SCAN single point with electric field gradients on a coarser k-mesh as a check (10 atoms, 1,000 k-points): 41 s on 4 vCPUs (Intel Xeon).", "r²SCAN single point (10 atoms, 500 k-points): 33 s on 4 vCPUs (Intel Xeon).", "Together these used 13 vCPU-minutes."]}}